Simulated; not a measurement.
{"material": "amorphous SiO₂/largely crystalline HfO₂ with an oxide layer of 75% Ba and 25% Sc", "family": "dipole layers between amorphous silica and largely crystalline hafnia", "design": {"dopant": "Ba", "codopant": "Sc", "share": 25}, "added_cations_1e14_per_cm2": {"Ba": 5.44, "Sc": 1.81}, "method": "Learned potentials made this structure. NEP89 quenched the two films, and PET-MAD relaxed them, and then, with every mass set to 25 u, melted the middle of the stack at 5000 K, held it at 3200 K for 4.5 ps, cooled it to 1400 K in 9 ps and then to 100 K, and relaxed it. r²SCAN at 500 eV (PAW, Γ point, dipole correction) then relaxed it for up to 12 steps, towards 0.12 eV/Å. Atoms tagged 0 stayed where the potentials put them, and those tagged 2 moved as one body. The undoped stacks' and crystalline oxides' values were calculated beforehand in the DFT code, with the same PAW files. A threshold shift is the vacuum step of a blank, which is the same stack with a layer of HfO₂, less this stack's.", "check_against_measurements": "This method missed its check: for six elements, differences between mean shifts were 0.32 V off, where 0.25 was allowed and predicting no change gives 0.44. That supports a large change's direction, and not its size. The other quantities are unchecked. No measured shift was compared for Ba. Measured with Sc alone, in other stacks: −0.05 V for a whole film of its oxide, with fixed charge taken out (Adachi et al., ECS Transactions 11(4), 157, 2007).", "limits": "There is no silicon channel, gate metal or fixed charge, and the layer was put at the interface by hand. The potentials have no explicit long-range electrostatics. PET-MAD's energies favour large dipoles more than r²SCAN's do, so it probably exaggerates differences between layers. The slab's free faces can set its gap. The melt's height is fixed by an assumed volume for each oxide, which the added thickness mostly repeats.", "note": "This is one small glass. Its step scatters from glass to glass by 0.6 to 1.2 V, depending on the layer, so only the mean of many is a prediction. A state's shares are as the DFT code divides it among the atoms, and another division would give other shares.", "zero_of_the_shifts": "The blank only adds HfO₂ to HfO₂, which should shift nothing, yet its vacuum step lies 0.26 ± 0.05 V from that of the stack with no layer, for an unknown cause. So the zero of these shifts is unsure by about that much, and those from the blank were mostly more negative than the measured ones.", "threshold_shift_of_all_cells_V": {"mean": -1.13, "standard_error": 0.088, "cells": 126, "mean_from_the_stack_with_no_layer": -0.873}, "r2SCAN": {"vacuum_step_hafnia_less_silica_eV": -0.361, "slab_gap_eV": 4.309, "highest_filled_state_shares": {"O": 0.92, "Si": 0.0, "Hf": 0.02, "Sc": 0.01, "Ba": 0.04}, "lowest_empty_state_shares": {"O": 0.46, "Si": 0.04, "Hf": 0.47, "Sc": 0.01, "Ba": 0.02}, "threshold_shift_V": -0.607, "largest_force_left_eV_per_angstrom": 0.094, "dopants": {"Ba": {"effective_coordination_number": 5.22, "oxygen_bond_angstrom": 2.674, "share_of_its_oxygens_on_Si": 0.64, "share_of_its_oxygens_on_Hf": 0.44}, "Sc": {"effective_coordination_number": 4.43, "oxygen_bond_angstrom": 2.024, "share_of_its_oxygens_on_Si": 0.22, "share_of_its_oxygens_on_Hf": 0.78}}, "Si_O_Si_bridges": 42, "oxygens_on_one_Si": 12, "O_O_bonds": 0}, "structure_from_the_learned_potentials": {"cell_angstrom": [10.5, 10.5, 29.0], "elements": "O O O Si O O Si O O Si Si Si O O Si Si O Si O Si O Si Si Si O O Si O Si O O O Si Si O O Si O O Si O O Si O O O O O O O O O O Si O Si Si O O Si O O O O O O O O Si O O O O Hf Hf O O O O O O O O Hf Hf O O Hf O O O Hf O O O O Hf Hf O O O O Hf O Hf O O O Hf O Hf Hf O O O O O Hf Hf Hf O O O Hf Hf O O Hf O Hf O O O Hf O Hf O O O O Hf O Hf O Sc O Ba Ba Sc O O Ba O Ba O Ba O O O Ba O", "tags": "01101111001111000100001000001101110101111011110100001100111001111000101021211221222121121211111111222211122221221211122112212211122222112112221111111111111111111", "positions_angstrom": [[9.99, 1.163, 5.276], [4.581, 10.438, 15.057], [4.439, 6.553, 10.195], [6.334, 0.602, 7.066], [10.093, 8.184, 9.266], [9.731, 5.388, 12.713], [7.836, 2.966, 11.535], [0.331, 9.523, 11.362], [8.33, 4.993, 7.769], [7.31, 4.896, 9.033], [0.312, 1.357, 8.97], [2.892, 6.992, 9.964], [8.271, 9.634, 10.533], [1.236, 2.307, 9.881], [10.016, 8.405, 7.657], [2.273, 7.023, 6.886], [2.165, 5.665, 5.988], [9.654, 6.973, 13.211], [5.89, 4.426, 8.352], [10.462, 2.546, 6.065], [2.137, 4.033, 8.058], [7.879, 7.685, 5.843], [2.727, 4.894, 11.957], [8.198, 4.75, 6.152], [9.816, 9.944, 7.156], [5.176, 10.099, 6.514], [4.969, 8.501, 6.736], [7.59, 0.715, 6.048], [7.737, 0.568, 16.406], [6.926, 6.441, 9.53], [8.616, 7.689, 7.28], [3.829, 5.102, 13.081], [10.482, 4.264, 11.807], [9.574, 8.703, 10.713], [2.608, 6.528, 8.411], [7.769, 4.049, 10.292], [9.007, 10.452, 5.831], [9.479, 2.955, 11.876], [3.021, 4.075, 10.553], [7.893, 0.482, 9.756], [2.653, 0.162, 11.621], [3.49, 7.952, 6.292], [5.658, 7.517, 9.667], [9.098, 7.606, 11.784], [9.29, 1.193, 9.464], [5.439, 8.139, 14.214], [8.546, 9.016, 5.079], [7.035, 3.433, 12.809], [6.987, 0.029, 8.431], [0.841, 7.789, 6.935], [8.214, 6.169, 5.309], [1.482, 3.083, 5.705], [2.189, 6.342, 11.305], [5.484, 9.128, 15.463], [6.249, 7.796, 5.998], [5.566, 3.624, 6.953], [1.719, 3.812, 9.601], [0.426, 7.755, 13.759], [1.193, 10.498, 9.126], [2.477, 4.132, 6.473], [10.492, 2.224, 7.648], [4.915, 8.545, 16.89], [5.899, 8.504, 10.883], [2.566, 8.559, 10.068], [1.412, 4.089, 12.592], [5.664, 2.043, 7.266], [4.088, 3.887, 6.325], [4.992, 8.235, 8.325], [1.762, 9.881, 10.571], [6.736, 4.058, 5.905], [0.404, 4.624, 10.247], [9.41, 3.754, 5.722], [3.59, 0.305, 21.907], [9.169, 0.348, 19.801], [2.178, 5.562, 22.392], [2.021, 7.195, 18.322], [2.367, 9.027, 20.271], [8.798, 2.063, 23.872], [8.8, 9.059, 23.873], [2.484, 3.81, 18.274], [1.062, 0.312, 22.107], [6.314, 3.813, 22.107], [0.741, 9.063, 23.919], [6.587, 5.365, 18.371], [10.094, 0.311, 23.499], [2.224, 5.341, 16.115], [10.498, 0.376, 18.211], [2.179, 9.062, 22.392], [6.773, 1.873, 16.47], [8.799, 5.563, 23.874], [2.186, 1.726, 16.436], [9.261, 3.879, 19.744], [7.672, 1.902, 20.225], [10.257, 2.098, 20.043], [10.174, 5.704, 19.471], [7.815, 0.265, 18.087], [3.41, 7.255, 19.814], [6.409, 2.096, 18.612], [8.842, 7.306, 21.914], [3.548, 9.06, 23.865], [8.842, 0.307, 21.916], [0.74, 2.063, 23.92], [1.008, 9.053, 18.363], [4.856, 8.876, 19.754], [1.027, 5.37, 17.67], [6.314, 0.314, 22.106], [3.589, 3.809, 21.909], [1.061, 3.812, 22.104], [4.842, 7.312, 23.494], [7.362, 7.368, 18.252], [7.43, 9.063, 22.4], [2.177, 2.063, 22.391], [5.174, 0.423, 18.203], [5.988, 2.062, 23.92], [7.698, 5.566, 20.184], [9.98, 5.662, 16.411], [7.614, 9.15, 20.159], [4.841, 0.311, 23.492], [10.094, 3.811, 23.498], [1.272, 2.026, 18.446], [4.95, 2.117, 20.064], [1.064, 7.311, 22.106], [6.315, 7.313, 22.108], [3.791, 3.895, 19.748], [4.842, 3.812, 23.493], [5.989, 5.562, 23.921], [2.512, 5.496, 20.352], [6.305, 9.139, 18.453], [4.85, 5.873, 19.347], [7.429, 2.063, 22.398], [3.547, 2.06, 23.862], [3.549, 5.563, 23.863], [0.742, 5.561, 23.918], [10.094, 7.311, 23.498], [7.018, 9.608, 15.993], [8.986, 7.41, 19.686], [3.591, 7.308, 21.907], [2.459, 2.065, 20.204], [10.198, 9.045, 20.054], [8.839, 3.81, 21.916], [7.429, 5.563, 22.4], [5.988, 9.064, 23.92], [3.872, 0.318, 19.887], [5.25, 3.731, 18.135], [8.577, 6.974, 16.339], [9.026, 0.845, 15.535], [0.489, 10.374, 14.269], [2.707, 7.252, 14.772], [3.246, 0.08, 16.622], [10.48, 3.548, 17.987], [7.066, 5.57, 16.441], [5.054, 10.378, 12.256], [7.813, 3.695, 18.359], [3.848, 3.577, 15.74], [1.758, 9.304, 16.34], [6.317, 6.208, 12.672], [2.505, 0.177, 18.478], [8.44, 7.0, 14.285], [7.224, 1.527, 10.86], [8.626, 3.647, 15.439], [9.819, 7.975, 17.802]]}, "structure_after_r2SCAN": {"cell_angstrom": [10.5, 10.5, 29.0], "elements": "O O O Si O O Si O O Si Si Si O O Si Si O Si O Si O Si Si Si O O Si O Si O O O Si Si O O Si O O Si O O Si O O O O O O O O O O Si O Si Si O O Si O O O O O O O O Si O O O O Hf Hf O O O O O O O O Hf Hf O O Hf O O O Hf O O O O Hf Hf O O O O Hf O Hf O O O Hf O Hf Hf O O O O O Hf Hf Hf O O O Hf Hf O O Hf O Hf O O O Hf O Hf O O O O Hf O Hf O Sc O Ba Ba Sc O O Ba O Ba O Ba O O O Ba O", "tags": "01101111001111000100001000001101110101111011110100001100111001111000101021211221222121121211111111222211122221221211122112212211122222112112221111111111111111111", "positions_angstrom": [[9.99, 1.163, 5.276], [4.373, 10.263, 14.666], [4.453, 6.548, 10.188], [6.334, 0.602, 7.066], [10.141, 8.135, 9.224], [9.666, 5.252, 12.638], [7.818, 2.892, 11.472], [0.296, 9.455, 11.308], [8.33, 4.993, 7.769], [7.31, 4.896, 9.033], [0.314, 1.301, 8.934], [2.9, 6.959, 9.967], [8.286, 9.581, 10.494], [1.252, 2.228, 9.846], [10.016, 8.405, 7.657], [2.273, 7.023, 6.886], [2.165, 5.665, 5.988], [9.548, 6.863, 13.024], [5.89, 4.426, 8.352], [10.462, 2.546, 6.065], [2.137, 4.033, 8.058], [7.879, 7.685, 5.843], [2.705, 4.769, 11.884], [8.198, 4.75, 6.152], [9.816, 9.944, 7.156], [5.176, 10.099, 6.514], [4.969, 8.501, 6.736], [7.59, 0.715, 6.048], [7.439, 0.322, 15.932], [6.926, 6.428, 9.514], [8.616, 7.689, 7.28], [3.814, 4.902, 12.997], [10.446, 4.157, 11.744], [9.563, 8.622, 10.645], [2.608, 6.528, 8.411], [7.77, 4.016, 10.266], [9.007, 10.452, 5.831], [9.454, 2.838, 11.81], [3.026, 3.976, 10.488], [7.908, 0.43, 9.736], [2.543, 0.194, 11.58], [3.49, 7.952, 6.292], [5.671, 7.516, 9.652], [9.087, 7.402, 11.538], [9.302, 1.139, 9.435], [5.161, 7.976, 13.759], [8.546, 9.016, 5.079], [6.982, 3.316, 12.731], [6.987, 0.029, 8.431], [0.841, 7.789, 6.935], [8.214, 6.169, 5.309], [1.482, 3.083, 5.705], [2.199, 6.241, 11.271], [5.221, 8.909, 15.032], [6.249, 7.796, 5.998], [5.566, 3.624, 6.953], [1.701, 3.741, 9.57], [0.294, 7.652, 13.578], [1.188, 10.433, 9.069], [2.477, 4.132, 6.473], [10.492, 2.224, 7.648], [4.62, 8.274, 16.414], [5.939, 8.534, 10.81], [2.571, 8.523, 10.117], [1.385, 3.963, 12.498], [5.664, 2.043, 7.266], [4.088, 3.887, 6.325], [4.992, 8.235, 8.325], [1.721, 9.843, 10.541], [6.736, 4.058, 5.905], [0.379, 4.541, 10.192], [9.41, 3.754, 5.722], [3.284, 0.037, 21.381], [8.884, 0.088, 19.296], [1.872, 5.294, 21.866], [1.739, 6.93, 17.79], [2.058, 8.75, 19.735], [8.492, 1.795, 23.346], [8.494, 8.791, 23.347], [2.194, 3.512, 17.752], [0.756, 0.044, 21.581], [6.008, 3.545, 21.581], [0.434, 8.795, 23.393], [6.278, 5.11, 17.842], [9.788, 0.043, 22.973], [1.885, 5.038, 15.619], [10.206, 0.105, 17.701], [1.872, 8.794, 21.866], [6.445, 1.6, 15.974], [8.493, 5.295, 23.348], [1.855, 1.433, 15.915], [8.941, 3.614, 19.23], [7.389, 1.668, 19.704], [9.967, 1.838, 19.533], [9.865, 5.441, 18.994], [7.526, 0.032, 17.603], [3.117, 6.984, 19.291], [6.114, 1.85, 18.101], [8.536, 7.038, 21.388], [3.242, 8.792, 23.339], [8.536, 0.039, 21.39], [0.434, 1.795, 23.394], [0.746, 8.802, 17.904], [4.554, 8.617, 19.241], [0.742, 5.1, 17.185], [6.008, 0.046, 21.58], [3.283, 3.541, 21.383], [0.755, 3.544, 21.578], [4.536, 7.044, 22.968], [7.076, 7.111, 17.776], [7.124, 8.795, 21.874], [1.87, 1.795, 21.865], [4.882, 0.159, 17.702], [5.682, 1.794, 23.394], [7.385, 5.287, 19.663], [9.669, 5.442, 15.982], [7.312, 8.903, 19.653], [4.535, 0.043, 22.966], [9.788, 3.543, 22.972], [0.962, 1.765, 17.956], [4.663, 1.858, 19.556], [0.757, 7.043, 21.58], [6.009, 7.045, 21.582], [3.483, 3.629, 19.23], [4.536, 3.544, 22.967], [5.682, 5.294, 23.395], [2.206, 5.226, 19.815], [6.031, 8.881, 17.973], [4.536, 5.623, 18.791], [7.122, 1.795, 21.872], [3.241, 1.792, 23.336], [3.243, 5.295, 23.338], [0.436, 5.293, 23.392], [9.788, 7.043, 22.972], [6.75, 9.34, 15.574], [8.704, 7.151, 19.204], [3.285, 7.04, 21.381], [2.166, 1.823, 19.703], [9.9, 8.796, 19.591], [8.533, 3.542, 21.39], [7.123, 5.295, 21.874], [5.682, 8.796, 23.394], [3.598, 0.068, 19.39], [4.948, 3.47, 17.628], [8.297, 6.782, 15.948], [8.716, 0.613, 15.058], [0.352, 10.319, 14.011], [2.557, 7.072, 14.521], [3.014, -0.134, 16.202], [10.169, 3.286, 17.479], [6.738, 5.361, 15.922], [4.988, 10.408, 12.057], [7.512, 3.444, 17.814], [3.564, 3.319, 15.272], [1.558, 9.064, 15.948], [6.225, 6.032, 12.535], [2.211, -0.034, 18.017], [8.239, 6.997, 13.954], [7.215, 1.477, 10.797], [8.397, 3.386, 15.101], [9.534, 7.754, 17.352]]}, "run_times": ["melt and quench of 2 cells with the learned potential PET-MAD, 64 runs (161 atoms): 2,143 to 4,355 s each on 4 vCPUs (AMD EPYC, Intel Xeon).", "r²SCAN relaxation, 127 runs (161 atoms): 105 to 1,159 s each on 16 vCPUs (AMD EPYC, Intel Xeon).", "HSE06 single point, 4 runs (161 atoms): 403 to 1,160 s each on 16 vCPUs (AMD EPYC, Intel Xeon)."]}